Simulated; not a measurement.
{"formula": "YBiCu2O2Se2", "space_group": "P4mm", "property": "elastic stiffness", "method": {"name": "r²SCAN, from the stresses under strains of about 1% with the atoms relaxed, at 0 K", "program": "dft", "known_error": "In our tests of r²SCAN on semiconductors and insulators without moments, the bulk modulus was typically 6% from the measured one (167 crystals), and the shear modulus 4%, mostly too high (57)."}, "notes": ["The constants are the independent ones, in Voigt's notation, with x along a and y in the plane of a and b.", "The first three moduli are a polycrystal's, as Hill's means of Reuss's and Voigt's bounds, and they give the sound speeds and the Debye temperature. The hydrostatic bulk modulus is a single crystal's, in the limit of zero pressure. The minimum conductivity is Cahill's estimate of what vibrations alone would carry in the same solid fully disordered, at high temperature, and isn't the crystal's.", "An elastically stable crystal can still have unstable vibrations.", "The values leave out spin–orbit coupling.", "The remaining notes are on the crystal's structure and ground state.", "r²SCAN binds monovalent Cu in oxides too weakly against divalent Cu and the metal, by about 0.1 eV for each Cu atom in our test against measurement. So it makes Cu₂O unstable against CuO and Cu, though the real one is stable.", "The ground state's two gaps alone don't show whether spin–orbit coupling has inverted the bands.", "r²SCAN puts Cu's and Ag's filled d levels too high, so such a compound's gap is typically 0.6 to 1.1 eV too narrow, and can close.", "With spin–orbit coupling a gap in r²SCAN is usually too narrow, unless the bands are inverted, so it needn't be nearer the real one than the gap without."], "structure": {"cell": {"a": 3.89, "c": 8.886}, "sites": [["Y", "1a", 0, 0, 0], ["Bi", "1b", 0.5, 0.5, 0.2677], ["Cu", "2c", 0.5, 0, 0.6434], ["O", "2c", 0.5, 0, 0.13], ["Se", "1a", 0, 0, 0.47], ["Se", "1b", 0.5, 0.5, 0.8236]], "relaxed_in": "r²SCAN", "starting_structure": "a calculated one from the Open Quantum Materials Database"}, "values": {"bulk_modulus_GPa": 88.1, "shear_modulus_GPa": 37.3, "young_modulus_GPa": 98.1, "poisson_ratio": 0.31, "elastically_stable": true, "elastic_constants_GPa": {"C11": 172, "C12": 58.6, "C13": 59.7, "C33": 110, "C44": 28.8, "C66": 44.2}, "density_g_per_cm3": 7.59, "hydrostatic_bulk_modulus_GPa": 86.2, "bulk_modulus_bounds_GPa": [86.2, 90.0], "shear_modulus_bounds_GPa": [35.9, 38.8], "universal_anisotropy_index": 0.45, "bulk_over_shear_modulus": 2.36, "young_moduli_along_x_y_z_GPa": [135, 135, 79.3], "linear_compressibilities_along_x_y_z_per_TPa": [2.76, 2.76, 6.08], "longitudinal_sound_speed_km_per_s": 4.26, "transverse_sound_speed_km_per_s": 2.22, "mean_sound_speed_km_per_s": 2.48, "debye_temperature_K": 288, "minimum_lattice_thermal_conductivity_W_per_m_K": 0.74}, "ground_state": {"method": "r²SCAN", "program": "dft", "energy_above_hull_meV_per_atom": 60, "magnetic_order": "none"}, "run_times": {"this_property": ["r²SCAN relaxation in a fixed cell for the elastic constants, 4 runs (8 atoms, 384 k-points): from 17 s (4 steps) to 41 s (6 steps) on 16 vCPUs (AMD EPYC), summing to 1.9 min.", "r²SCAN relaxation in a fixed cell for the elastic constants (8 atoms, 384 k-points, 1 step): 18 s on 4 vCPUs (AMD EPYC).", "Together these used 32 vCPU-minutes."]}}